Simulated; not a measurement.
{"formula": "FePd2F8", "space_group": "C2/m", "property": "magnetic ground state among collinear orders", "method": {"name": "r²SCAN+U (U = 2.5 eV on Fe)", "program": "dft", "known_error": "On oxides and halides with a U in our tests, it told rightly whether a magnet has a net moment or is an antiferromagnet in 158 of 184, missed measured ordered moments by 0.3 μB on average, and gave an order to 10 of 11 that really have none."}, "notes": ["The moments are spins alone, and a site's is that within a sphere whose radius is about 0.4 of its atom's shortest bond.", "A label such as F1 counts that element's sites, in the structure's order."], "caution": "Some of these results are doubtful; see the notes after them.", "values": {"magnetic_order": "antiferromagnetic", "kind_of_order_is_decided_in_this_method": true, "net_moment_μB_per_formula_unit": 0.0, "site_moments_μB": {"Fe": [4.05, -4.05], "Pd": [0.28, -0.28], "F1": [0.08, -0.08], "F2": [0.1, -0.1], "F3": [0.08, -0.08]}, "list_of_orders": [{"order": "the ground state's order (spins opposed in none of the Fe–Fe pairs at 4.85 Å and half at 5.53 Å)", "energy_meV_per_magnetic_atom": -98}, {"order": "parallel spins on Fe with Pd opposed", "energy_meV_per_magnetic_atom": -82}, {"order": "spins opposed in none of the Fe–Fe pairs at 4.85 Å and all at 5.53 Å", "energy_meV_per_magnetic_atom": -27}, {"order": "spins opposed in all of the Fe–Fe pairs at 4.85 Å and none at 5.53 Å", "energy_meV_per_magnetic_atom": -2.9}, {"order": "parallel spins", "energy_meV_per_magnetic_atom": 0}]}, "structure": {"cell": {"a": 8.863, "b": 6.612, "c": 4.849, "beta": 97.93}, "sites": [["Fe", "2a", 0, 0, 0], ["Pd", "4i", 0.3753, 0, 0.7502], ["F", "4i", 0.1517, 0, 0.7524], ["F", "4i", 0.4067, 0, 0.2598], ["F", "8j", 0.1188, 0.2008, 0.2328]], "relaxed_in": "r²SCAN+U (U = 2.5 eV on Fe)", "starting_structure": "a calculated one from the Alexandria database"}, "ground_state": {"method": "r²SCAN+U", "program": "dft", "energy_above_hull_meV_per_atom": 82}, "notes_on_the_results": {"notes": ["By their coarse meshes of k-points, the list's energies can be several meV off.", "Spins are parallel out to 4.85 Å, and opposed in half of the Fe–Fe pairs at 5.53 Å and in all at 6.61 Å. The spins form alternating (110) layers, 5.3 Å apart. The pairs that F bridges at over 140° are Fe–F–Pd at 3.69 Å (142°), all opposed; and Pd–F–Pd at 4.85 Å (167°), all parallel.", "This is the lowest state found from 14 collinear starts. The list's distances and energies, per Fe, are from rougher runs with fewer k-points, on the structure relaxed from parallel spins. With the two compared states relaxed and with the full k-points, this state lies 45 meV per Fe below the state that is the list's zero. The list leaves out further states, from +45 up.", "The electrons with a U may settle in several states, and this is the lowest that a search found in this cell.", "The crystal comes out as a metal with its U, which suits insulators: a U favours moments, and an order of charges or orbitals that would open a gap can be missed."]}}